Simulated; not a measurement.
{"formula": "Sr2MnSn2O8", "space_group": "C2/m", "property": "lattice thermal conductivity", "of": {"temperature_K": 300}, "method": {"name": "the phonons' Boltzmann equation with three-phonon, four-phonon and isotope scattering but none by spins, and wave-like tunnelling between branches, on forces from r²SCAN+U", "program": "The DFT code, phono3py 4.13 and FourPhonon 1.3, with our own scripts for the force constants", "known_error": "In our test of r²SCAN near 300 K on 44 crystals that are bonded in three dimensions, it lay typically 13% above single crystals' measured values and 50% above polycrystals', and one in ten was off by a factor of 2. None of those was a metal or a magnet, or held hydrogen."}, "notes": ["The crystal is taken as perfectly ordered, and any mixing of its elements on one kind of site, as in a solid solution, would usually lower the conductivity, and greatly if their masses differ widely.", "The conductivity is a mean over directions, for the perfect lattice as it is at 0 K, whether or not that survives to this temperature.", "The force constants were fitted to the forces in 54 randomly displaced supercells, with Born charges found by perturbation theory with PBEsol+U, on the crystal as relaxed in that, with a U of 3.9 eV on Mn.", "The strongest bonds set the cubic forces' share, which says little of a loosely held atom.", "The carriers' medians are weighted by the heat that each mode carries, and that of the free path needn't be the product of the other two. These medians follow whichever modes still carry the heat, so more scattering can raise them.", "Branches are counted from the lowest at each wavevector.", "The phonons' mesh has 630 wavevectors, and a listed mode's share of the heat is that of all its equivalent wavevectors together. The modes nearest Γ also stand for the longer waves that the mesh misses, so their shares, and those of the lowest frequencies, depend on the mesh.", "Tunnelling between branches is in the conductivity, and is left out of the shares of the heat and of the medians.", "An element's sites are numbered in the order in which the structure lists them.", "The heat capacity and the diffusivity too are the vibrations' alone.", "Wavevectors q are in the reciprocal axes of the conventional cell.", "The values leave out spin–orbit coupling.", "The remaining notes are on the crystal's structure and ground state.", "In our tests on oxides, the gap in r²SCAN with a U missed measured ones by 0.5 eV on average, and was about as often too wide as too narrow.", "r²SCAN+U can choose the wrong magnetic order, or give one to a crystal that really has none."], "structure": {"cell": {"a": 11.774, "b": 6.432, "c": 5.103, "beta": 109.74}, "sites": [["Sr", "4i", 0.2796, 0, 0.8483], ["Mn", "2a", 0, 0, 0], ["Sn", "4h", 0, 0.2589, 0.5], ["O", "4i", 0.094, 0, 0.3918], ["O", "4i", 0.3873, 0, 0.5127], ["O", "8j", 0.0976, 0.2068, 0.9085]], "relaxed_in": "r²SCAN+U (U = 1.7 eV on Mn)", "starting_structure": "a calculated one from the Open Quantum Materials Database"}, "values": {"conductivity_W_per_m_K": 9.8, "conductivity_by_axis_W_per_m_K": {"a": 7.7, "b": 12, "c": 10}, "isotopically_pure_conductivity_W_per_m_K": 9.9, "conductivity_in_100_nm_grains_W_per_m_K": 5.2, "conductivity_by_axis_within_one_100_nm_grain_W_per_m_K": {"a": 4.0, "b": 6.3, "c": 5.3}, "frequency_below_which_heat_is_carried_in_100_nm_grains_cm-1": {"50%": 75, "90%": 181}, "percent_of_heat_by_the_lowest_three_branches_in_100_nm_grains": 71, "lattice_thermal_diffusivity_mm2_per_s": 4.3, "isochoric_heat_capacity_MJ_per_m3_K": 2.29, "heat_carriers": {"median_free_path_nm": 79, "median_speed_km_per_s": 3.1, "median_lifetime_ps": 24, "percent_of_heat_capacity_that_carries_half_the_heat": 0.65}, "frequency_below_which_heat_is_carried_cm-1": {"50%": 56, "90%": 135}, "percent_of_heat_by_frequency_cm-1": {"0 to 40": 28, "40 to 60": 25, "60 to 80": 21, "80 to 100": 9, "100 to 120": 5, "120 to 140": 4, "140 to 160": 3, "160 to 180": 1, "180 to 200": 1, "over 200": 5}, "percent_of_heat_by_branch": {"1": 24, "2": 33, "3": 27, "4": 2, "5": 2, "6": 2, "7 to 39": 10}, "modes_that_carry_the_most_heat": [{"branch": 3, "at": "q = (0, 1/7, 0)", "equivalent_wavevectors": 2, "frequency_cm-1": 47, "speed_km_per_s": 6.2, "lifetime_ps": 64, "percent_of_heat": 3.7}, {"branch": 2, "at": "q = (1/5, 0, −1/9)", "equivalent_wavevectors": 2, "frequency_cm-1": 26, "speed_km_per_s": 3.3, "lifetime_ps": 170, "percent_of_heat": 2.7}, {"branch": 3, "at": "q = (1/5, 1/7, −1/9)", "equivalent_wavevectors": 4, "frequency_cm-1": 65, "speed_km_per_s": 5.7, "lifetime_ps": 34, "percent_of_heat": 2.7}, {"branch": 3, "at": "q = (1/5, 1/7, 0)", "equivalent_wavevectors": 4, "frequency_cm-1": 54, "speed_km_per_s": 5.8, "lifetime_ps": 32, "percent_of_heat": 2.5}, {"branch": 2, "at": "q = (0, 1/7, 0)", "equivalent_wavevectors": 2, "frequency_cm-1": 26, "speed_km_per_s": 3.4, "lifetime_ps": 140, "percent_of_heat": 2.5}, {"branch": 3, "at": "q = (1/5, 0, 0)", "equivalent_wavevectors": 2, "frequency_cm-1": 34, "speed_km_per_s": 5.5, "lifetime_ps": 73, "percent_of_heat": 2.4}, {"branch": 3, "at": "q = (0, 0, 1/9)", "equivalent_wavevectors": 2, "frequency_cm-1": 43, "speed_km_per_s": 5.5, "lifetime_ps": 53, "percent_of_heat": 2.3}, {"branch": 2, "at": "q = (0, 0, 1/9)", "equivalent_wavevectors": 2, "frequency_cm-1": 28, "speed_km_per_s": 3.6, "lifetime_ps": 110, "percent_of_heat": 2.1}], "heat_capacity_weighted_anharmonic_linewidth_percent_of_frequency": 1.3, "cubic_forces_at_classical_thermal_displacements_percent_of_harmonic": 15, "four_phonon_percent_of_heat_carrying_phonons_scattering": 4, "tunnelling_percent_of_conductivity": 2}, "ground_state": {"method": "r²SCAN+U", "program": "dft", "energy_above_hull_meV_per_atom": 26, "magnetic_order": "antiferromagnetic"}, "notes_on_the_results": {"notes": ["The forces are those of the antiferromagnetic state that was calculated, at 0 K. Its spins then have less symmetry than the crystal, so the fit averages the force constants over their domains, and misses the harmonic forces by 0.5%. Heat that the spins carry is left out, and so is their scattering of phonons. That scattering would lower the lattice's part, above all where the spins are disordered. In our test at 300 K, MnF₂, MnO and MnTe, and NiO and Fe₂O₃ with a U, came out at 0.7 to 1.4 times their measured conductivities, but Cr₂O₃ at 3.4 times.", "The conductivity would be 4% higher without four-phonon scattering, and unchanged in the relaxation-time approximation.", "Our own correction for the longest sound waves, which phono3py's mesh samples poorly, gives 16% of the conductivity.", "The grains' walls are taken to scatter every phonon. The conductivity in grains includes 0.24 W/(m K) of tunnelling, which was calculated again with the walls' scattering added to the modes' widths. The values by axis within one grain include tunnelling.", "By the fitted force constants, the lowest optical mode at Γ is 113 cm⁻¹, with 58% of its kinetic energy on Sn and 33% on Sr; and the lowest mode of the waves that double the cell, at q = (1/2, 1/2, 1/2), is 58 cm⁻¹, with 47% of its kinetic energy on Sr, 25% on Sn and 21% on O (11% on O2). A mode can be low because its atoms are heavy, so these shares needn't show which atom is held most loosely.", "A separate calculation of its harmonic spectrum, by frozen waves, found no imaginary mode at its own wavevectors."]}, "run_times": {"this_property": ["Drawing of randomly displaced supercells: 2 s on 4 vCPUs (AMD EPYC).", "r²SCAN+U single point, 58 runs (spin-polarised): from 16 s (78 atoms, 4 k-points) to 91 s (130 atoms, 2×2×2 k-mesh) on 16 vCPUs (AMD EPYC), summing to 34 min.", "PBEsol+U single point, 2 runs (26 atoms, spin-polarised): 9 s (30 k-points) and 23 s (120 k-points) on 16 vCPUs (AMD EPYC).", "PBEsol+U relaxation (26 atoms, 30 k-points, spin-polarised, 6 steps): 21 s on 16 vCPUs (AMD EPYC).", "PBEsol+U single point with band energies, 2 runs (26 atoms, 120 k-points, spin-polarised): 36 s (bands at 52 k-points) and 48 s (bands at 106 k-points) on 16 vCPUs (AMD EPYC).", "PBEsol+U DFPT permittivity and Born charges with their ground state (26 atoms, 48 k-points, further k-points of its own for the field's response, spin-polarised): 81 s on 16 vCPUs (AMD EPYC).", "phono3py and FourPhonon, phonon Boltzmann transport with three-phonon scattering and randomly sampled four-phonon processes, after a fit of force constants to given forces (13 atoms, 630 three-phonon q-points): 6.4 min on 16 vCPUs (AMD EPYC).", "Together these used 12 vCPU-hours."]}}